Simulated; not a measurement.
{"formula": "Fr4USe4", "space_group": "I-42m", "property": "refractive index and optical absorption", "method": {"name": "r²SCAN+rVV10 by independent particles, moved to HSE06's gap, without excitons, local fields, phonons or spin–orbit coupling", "program": "dft", "known_error": "We have no test on magnets, and in our tests on 54 other crystals with direct gaps over 1.2 eV, it missed the refractive index measured below the gap by 3% on average."}, "notes": ["Spin–orbit coupling, which is left out, splits a partly filled f shell, and may change the gap and this spectrum markedly.", "The onsets share the error of HSE06's gap. We have no test on such magnets, and in our tests on four magnetic dioxides of actinides HSE06 missed the measured gap by 0.3 eV on average.", "Coordinates of k are in the reciprocal axes of the conventional cell.", "The remaining notes are on the crystal's structure and ground state.", "Nearly all the compounds of Fr from which the hull is built are copies of like elements' compounds, so a missing competing phase is likelier than usual.", "A partly filled 5f shell has several states in r²SCAN, and a calculation can end in one that is up to 0.1 eV per atom above the lowest, with another gap and another ranking of the magnetic orders.", "The ground state's moments on uranium are the spins alone, without the orbital moments that spin–orbit coupling brings. The real moments on uranium, and their order, may be quite different, or they may vanish.", "r²SCAN puts the filled 5f levels of uranium too high and the empty ones too low, so the real gap may be much wider than r²SCAN's.", "With spin–orbit coupling a gap in r²SCAN+rVV10 is usually too narrow, so it needn't be nearer the real one than the gap without.", "r²SCAN+rVV10 can choose the wrong magnetic order, or give one to a crystal that really has none."], "caution": "Some of these results are doubtful; see the notes after them.", "values": {"refractive_index_at_long_wavelengths": 1.91, "electronic_permittivity": 3.66, "refractive_index_at_589_nm": 1.97, "refractive_index_at_589_nm_by_polarisation": {"across c": 1.97, "along c": 1.98}, "birefringence_at_long_wavelengths": 0.015, "birefringence_at_589_nm": 0.017, "abbe_number": 20, "onset_of_direct_absorption_at_1_per_μm_eV": 2.92, "onset_above_band_gap_eV": 0.09, "onset_of_direct_absorption_at_10_per_μm_eV": 3.99, "direct_absorption_at_589_nm_per_μm": 0, "efficiency_of_an_ideal_solar_cell_0.5_μm_thick_by_direct_absorption_percent": 2.4}, "structure": {"cell": {"a": 7.451, "c": 14.818}, "sites": [["Fr", "8i", 0.1953, 0.1953, 0.3559], ["U", "2a", 0, 0, 0], ["Se", "8i", 0.205, 0.205, 0.1081]], "relaxed_in": "r²SCAN+rVV10", "starting_structure": "a guess, made by putting other elements into another crystal's structure, with its cell estimated from like compounds, by learned potentials and a fit to DFT's volumes"}, "ground_state": {"method": "r²SCAN+rVV10", "program": "dft", "energy_above_hull_meV_per_atom": 48, "magnetic_order": "ferromagnetic", "kind_of_order_is_decided_in_this_method": false}, "notes_on_the_results": {"notes": ["Every transition is moved up by 1.93 eV, which makes the least direct gap 2.90 eV, as in HSE06. The band gap in HSE06 is 2.84 eV, and without phonons nothing is absorbed between the two.", "The transition across r²SCAN+rVV10's least direct gap, at a point near k = (0.41, 0, 0.01), is forbidden or nearly so: its Kane energy 2|p|²/m is under 0.01 eV. No transition at that point up to 3.0 eV higher has a mean Kane energy of 1 eV.", "Some polarisation reaches 1 per μm at 2.90 eV, and each has done so by 3.18 eV. But they don't all reach it at once until 3.76 eV. By axis, it is first reached at 2.91 eV across c and 3.17 eV along c.", "Up to 10 eV, the mean ε₂, smoothed by 0.1 eV, has peaks of 1.0 at 4.1 eV, 2.7 at 5.0 eV and 5.1 at 7.6 eV.", "Sunlight (AM1.5G) offers 2.8 mA/cm² above the band gap of 2.84 eV, of which a film 500 nm thick on a mirror, with no reflection at its front, absorbs 1.0 by direct transitions. With only the radiative loss of a perfect absorber with that gap, a film's efficiency would be 2.4%. That is as uncertain as the absorption near the edge.", "The shift exceeds the gap that it corrects, so the strength of the absorption near the edge is uncertain. Where that absorption is strong, the index is uncertain too, even at long wavelengths. In a magnet one shift for all transitions is crude, and those within an ion's own shell, which colour many such crystals, are missing. Its magnetic order, with its orbitals, has less symmetry than the given structure, and so adds to any difference between polarisations. Domains, or warmth, would average that part out. With uranium, spin–orbit coupling could lower the edge by anything from almost nothing to about 1.2 eV, and no value from this spectrum is corrected for that. If p, d or f levels of uranium form a band edge, spin–orbit coupling mixes them, which can brighten a weak or forbidden transition, though not one that parity forbids, and can shrink the spread between polarisations. r²SCAN+rVV10 misplaces the f levels of uranium, so the transitions from or to them are unreliable.", "The order of its spins splits polarisations that the given structure makes alike, so the spread of the onsets is unsure, and the birefringence may owe something to that order.", "The remaining notes are on the crystal's structure and ground state.", "The magnetic order is undecided, since the lowest states are too close to rank with confidence."]}, "run_times": {"this_property": ["HSE06 single point with band energies, 2 runs (9 atoms, 16 k-points, bands at 3 k-points, spin-polarised): 4.7 to 8.1 min each on 32 vCPUs (Intel Xeon).", "PBEsol+U single point, 2 runs (9 atoms, 9 k-points, spin-polarised): 28 to 79 s each on 4 vCPUs (Intel Xeon).", "PBEsol+U search for the lowest filling of the orbitals (9 atoms, 9 k-points, spin-polarised, light settings): 4.3 min on 4 vCPUs (Intel Xeon).", "r²SCAN+rVV10 single point with independent-particle optics, 2 runs (9 atoms, 96 k-points, spin-polarised): 2.4 min (1 k-point for the optics, 30 empty bands) and 11 min (80 empty bands, k·p interpolation between the k-points) on 16 vCPUs (Intel Xeon).", "Together these used 11 vCPU-hours."]}}